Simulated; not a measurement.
{"material": "YPb₂ on AlN(000-1)", "family": "contacts to nitride semiconductors", "design": {"semiconductor": "AlN", "face": "(000-1)", "contact": "YPb2"}, "name": "YPb₂ on AlN(000-1)", "semiconductor": "AlN", "semiconductor_face": "(000-1)", "contact": "YPb2", "contact_structure": "relaxed from COD 1523371", "contact_space_group": "Cmcm", "spin": "none, so any magnetic order is left out", "terminating_element": null, "segregated_element": null, "method": "Periodic cells of alternating semiconductor and contact, each with two interfaces and its own orientation of the contact, which takes the strain. The learned potential PET-MAD chose each cell's endings and arrangement. Our DFT code then relaxed all but the semiconductor's middle in r²SCAN (PAW, 480 eV). A barrier joins r²SCAN's Fermi level to the bulk's HSE06 band edges through the electrostatic potential in that middle, with spin–orbit coupling in the valence edge. It is the named face's, and the interface energy is the mean of that face's and the opposite one's. The interface energy is against the bulk semiconductor and the strained contact, whose strain energy is the learned potential's, at the chemical potentials given, which are in the middle of any range that is left free, and against the pure element for any added atoms. That with no reservoir has each cell at the potentials that favour it least, of those that the two crystals allow. A relaxation has settled once its forces are under 0.12 eV/Å and the next step promises under 0.03 eV, or once they are under 0.35 eV/Å and two steps have gained under 0.03 eV.", "check_against_measurements": {"summary": "This method failed its comparison with measurements on such contacts. Against published electron barriers of 13 contacts on GaN and AlN, it was 1.16 eV off (root mean square), though studies of n-type and p-type layers differ by more than that among themselves. Within one study, the difference between two contacts was 1.00 eV off, which is worse than the 0.42 eV of predicting none. AlGaN₂, BN, most compounds and interface energies are unchecked. That comparison came before the search was made to favour stoichiometric faces, and a rerun of most of its cases was still worse than predicting none. The calculated gaps of GaN and AlN are 3.15 and 5.61 eV, against a measured 3.43 (Liu et al., MRS Proceedings) and 6.02 (Physical Review B 82, 075208, 2010). So these values are this method's, and aren't known to be a real contact's.", "properties": {}}, "notes": ["with one cell, the barrier is that of the arrangement found, and another search could give a different one", "on this polar face the barrier is rough, as the potential's slope in the semiconductor's middle is followed in a straight line to the face", "every interface is clean and at 0 K; the search lets the outer 3 to 4 Å of each crystal mix, which for a reactive metal can take up most or all of the contact, as that may be only 11 Å thick", "the search is short and can miss the lowest arrangement, and the barriers have no image lowering or band bending", "the k-mesh is shifted to leave out the zone's centre, so states at a band's very edge aren't sampled; a negative barrier means that the Fermi level lies in the band, and its size is rough", "VASP supplied the band edges' small steps from the k-mesh to the true extrema, and the spin–orbit shift", "in choosing the cells, any more or less N than a stoichiometric face has was priced at whichever end of the semiconductor's range of chemical potentials favours it least", "the search could add or remove outer atoms, so the element that meets the contact needn't be the one that usually ends this face"], "electron_barrier_eV": 2.52, "hole_barrier_eV": 3.09, "hse06_band_gap_eV": 5.61, "interface_energy_J_per_m2": 1.28, "interface_energy_with_no_reservoir_J_per_m2": 1.79, "values_are": "means over the cells", "cells_without_a_result": 0, "barrier_standard_error_eV": 0.27, "barrier_standard_error_is": "from the 0.27 eV by which such a contact's cells usually scatter", "chemical_potentials_against_the_elements_eV": {"Al": -1.63, "N": -1.63, "Y": -0.78, "Pb": -0.39}, "cells": [{"contact_face": "(001)", "contact_strains_percent": [5.3, -6.3], "area_angstrom2": 75.2, "formula": "Al80N81Pb22Y15", "electron_barrier_eV": 2.52, "hole_barrier_eV": 3.09, "interface_energy_J_per_m2": 1.28, "rough_electron_barrier_at_the_opposite_face_eV": 2.31, "k_mesh": [4, 4, 1], "largest_force_eV_per_angstrom": 0.108, "relaxation_settled": true, "thickest_mixed_layer_angstrom": 0.0, "contact_atoms": 37, "contact_atoms_over_3.6_angstrom_from_the_semiconductors": 24, "structure_from_the_learned_potential": {"lattice_angstrom": [[6.212, 5.38, 0.0], [-4.659, 8.069, 0.0], [0.044, -0.51, 36.854]], "species": ["Pb", "Pb", "Pb", "Pb", "Y", "Y", "Y", "Y", "Pb", "Pb", "Pb", "Pb", "Y", "Al", "Al", "Al", "Al", "Al", "Al", "Al", "Al", "N", "N", "N", "N", "N", "N", "N", "N", "N", "Al", "Al", "Al", "Al", "Al", "Al", "Al", "Al", "Al", "N", "N", "N", "N", "N", "N", "N", "N", "N", "Al", "Al", "Al", "Al", "Al", "Al", "Al", "Al", "Al", "N", "N", "N", "N", "N", "N", "N", "N", "N", "Al", "Al", "Al", "Al", "Al", "Al", "Al", "Al", "Al", "N", "N", "N", "N", "N", "N", "N", "N", "N", "Al", "Al", "Al", "Al", "Al", "Al", "Al", "Al", "Al", "N", "N", "N", "N", "N", "N", "N", "N", "N", "Al", "Al", "Al", "Al", "Al", "Al", "Al", "Al", "Al", "N", "N", "N", "N", "N", "N", "N", "N", "N", "Al", "Al", "Al", "Al", "Al", "Al", "Al", "Al", "Al", "N", "N", "N", "N", "N", "N", "N", "N", "N", "Al", "Al", "Al", "Al", "Al", "Al", "Al", "Al", "Al", "N", "N", "N", "N", "N", "N", "N", "N", "N", "Al", "Al", "Al", "Al", "Al", "Al", "Al", "Al", "Al", "N", "N", "N", "N", "N", "N", "N", "N", "N", "Y", "Y", "Y", "Y", "Pb", "Pb", "Pb", "Pb", "Pb", "Pb", "Y", "Y", "Pb", "Pb", "Y", "Y", "Pb", "Pb", "Y", "Y", "Pb", "Pb", "Pb", "Pb"], "cartesian_positions_angstrom": [[-0.658, 8.782, -15.053], [1.78, 4.849, -15.434], [1.002, 11.858, -15.364], [3.434, 7.859, -15.357], [0.811, 1.692, -15.161], [-1.509, 5.718, -15.121], [1.768, 9.477, -13.216], [4.288, 5.719, -13.17], [-0.984, 3.414, -13.016], [-3.62, 7.132, -12.898], [3.109, 2.789, -12.806], [1.125, 6.348, -12.62], [-1.451, 8.093, -10.944], [-1.538, 2.714, -10.324], [1.566, 13.432, -10.224], [1.594, 2.688, -10.189], [3.074, 10.768, -10.192], [-0.002, 10.793, -10.22], [3.024, 5.367, -10.204], [1.564, 8.049, -10.15], [0.033, 5.363, -10.161], [4.63, 6.268, -9.808], [-1.551, 6.184, -9.703], [0.025, 3.566, -9.694], [3.125, 8.964, -9.708], [-3.155, 8.99, -9.693], [1.538, 11.667, -9.629], [0.091, 9.035, -9.625], [3.11, 3.608, -9.597], [1.55, 6.277, -9.532], [-1.551, 6.287, -7.784], [-3.09, 8.956, -7.784], [4.656, 6.274, -7.769], [0.004, 3.577, -7.744], [3.107, 8.97, -7.743], [-0.005, 8.974, -7.742], [1.542, 11.653, -7.711], [3.11, 3.588, -7.69], [1.553, 6.279, -7.652], [4.657, 8.06, -7.211], [6.208, 5.39, -7.204], [-1.551, 8.064, -7.188], [-3.101, 5.383, -7.194], [-0.014, 5.369, -7.175], [1.551, 2.68, -7.18], [1.557, 8.084, -7.163], [3.125, 5.385, -7.16], [-0.003, 10.759, -7.15], [-3.1, 5.382, -5.267], [-1.553, 8.067, -5.272], [0.001, 10.756, -5.246], [-1.553, 2.686, -5.27], [-0.01, 5.375, -5.258], [1.554, 8.078, -5.251], [0.003, 0.006, -5.272], [1.551, 2.683, -5.261], [3.115, 5.381, -5.245], [1.556, 11.659, -4.697], [-3.105, 8.962, -4.693], [3.102, 3.586, -4.69], [3.112, 8.968, -4.694], [-1.555, 6.278, -4.689], [-0.004, 8.963, -4.686], [4.664, 6.279, -4.69], [-0.002, 3.581, -4.696], [1.55, 6.276, -4.699], [1.553, 11.656, -2.781], [-3.106, 8.966, -2.781], [3.106, 3.586, -2.781], [3.106, 8.966, -2.781], [-1.553, 6.276, -2.781], [0.0, 8.966, -2.781], [4.659, 6.276, -2.781], [0.0, 3.586, -2.781], [1.553, 6.276, -2.781], [-3.106, 5.38, -2.193], [-1.553, 8.069, -2.193], [0.0, 10.759, -2.193], [-1.553, 2.69, -2.193], [0.0, 5.38, -2.193], [1.553, 8.069, -2.193], [0.0, 0.0, -2.193], [1.553, 2.69, -2.193], [3.106, 5.38, -2.193], [-3.106, 5.38, -0.294], [-1.553, 8.069, -0.294], [0.0, 10.759, -0.294], [-1.553, 2.69, -0.294], [0.0, 5.38, -0.294], [1.553, 8.069, -0.294], [0.0, 0.0, -0.294], [1.553, 2.69, -0.294], [3.106, 5.38, -0.294], [1.553, 11.656, 0.294], [-3.106, 8.966, 0.294], [3.106, 3.586, 0.294], [3.106, 8.966, 0.294], [-1.553, 6.276, 0.294], [0.0, 8.966, 0.294], [4.659, 6.276, 0.294], [0.0, 3.586, 0.294], [1.553, 6.276, 0.294], [1.553, 11.656, 2.193], [-3.106, 8.966, 2.193], [3.106, 3.586, 2.193], [3.106, 8.966, 2.193], [-1.553, 6.276, 2.193], [0.0, 8.966, 2.193], [4.659, 6.276, 2.193], [0.0, 3.586, 2.193], [1.553, 6.276, 2.193], [-3.106, 5.38, 2.781], [-1.553, 8.069, 2.781], [0.0, 10.759, 2.781], [-1.553, 2.69, 2.781], [0.0, 5.38, 2.781], [1.553, 8.069, 2.781], [0.0, 0.0, 2.781], [1.553, 2.69, 2.781], [3.106, 5.38, 2.781], [-3.105, 5.377, 4.671], [-1.546, 8.07, 4.672], [-0.006, 10.752, 4.676], [-1.553, 2.694, 4.667], [0.004, 5.383, 4.667], [1.553, 8.07, 4.68], [-0.001, -0.004, 4.672], [1.558, 2.694, 4.67], [3.104, 5.38, 4.674], [1.548, 11.643, 5.264], [-3.101, 8.968, 5.264], [3.105, 3.59, 5.292], [3.108, 8.965, 5.286], [-1.548, 6.274, 5.278], [0.001, 8.96, 5.302], [4.655, 6.283, 5.267], [0.002, 3.592, 5.275], [1.55, 6.275, 5.293], [-3.107, 8.962, 7.138], [1.533, 11.629, 7.142], [4.657, 6.289, 7.145], [0.004, 3.597, 7.152], [-1.549, 6.276, 7.157], [3.12, 8.969, 7.174], [1.556, 6.282, 7.182], [3.106, 3.594, 7.185], [-0.001, 8.958, 7.202], [1.548, 13.431, 7.688], [-3.099, 5.395, 7.762], [1.536, 2.687, 7.77], [-1.527, 2.701, 7.782], [-1.573, 8.054, 7.789], [1.576, 8.068, 7.803], [3.112, 5.401, 7.788], [-0.018, 10.75, 7.795], [-0.002, 5.376, 7.824], [1.537, 13.381, 9.529], [3.084, 10.8, 9.63], [1.549, 2.65, 9.635], [-1.515, 2.687, 9.662], [-1.636, 8.067, 9.666], [1.641, 8.099, 9.686], [3.177, 5.44, 9.669], [0.008, 5.395, 9.701], [-0.06, 10.732, 9.715], [1.513, 11.632, 10.209], [4.76, 6.291, 10.258], [-0.014, 8.901, 10.26], [3.201, 9.034, 10.274], [-3.196, 8.945, 10.274], [3.039, 3.628, 10.273], [1.541, 6.269, 10.411], [-1.526, 6.272, 10.463], [0.025, 3.59, 10.522], [-0.042, 7.639, 12.076], [1.837, 4.379, 12.027], [-0.003, 1.169, 12.067], [-1.951, 4.513, 12.134], [1.174, 11.338, 12.633], [3.058, 7.072, 13.175], [-1.498, 10.037, 13.984], [-2.904, 7.126, 14.589], [-0.737, 2.885, 14.79], [0.581, 5.955, 14.733], [1.872, 9.267, 15.028], [4.267, 4.896, 15.082], [1.326, 11.431, 17.176], [3.441, 7.332, 17.094], [0.808, 1.141, 17.128], [-1.513, 5.195, 17.117], [-0.638, 8.51, 16.786], [1.836, 4.173, 17.094], [1.945, 9.176, 19.363], [4.293, 5.162, 19.309], [-2.977, 7.027, 19.426], [-0.745, 2.978, 19.367], [-1.483, 10.164, 19.372], [0.766, 6.277, 19.158]]}, "structure_relaxed_in_r2scan": {"lattice_angstrom": [[6.212, 5.38, 0.0], [-4.659, 8.069, 0.0], [0.092, -0.451, 36.818]], "species": ["Pb", "Pb", "Pb", "Pb", "Y", "Y", "Y", "Y", "Pb", "Pb", "Pb", "Pb", "Y", "Al", "Al", "Al", "Al", "Al", "Al", "Al", "Al", "N", "N", "N", "N", "N", "N", "N", "N", "N", "Al", "Al", "Al", "Al", "Al", "Al", "Al", "Al", "Al", "N", "N", "N", "N", "N", "N", "N", "N", "N", "Al", "Al", "Al", "Al", "Al", "Al", "Al", "Al", "Al", "N", "N", "N", "N", "N", "N", "N", "N", "N", "Al", "Al", "Al", "Al", "Al", "Al", "Al", "Al", "Al", "N", "N", "N", "N", "N", "N", "N", "N", "N", "Al", "Al", "Al", "Al", "Al", "Al", "Al", "Al", "Al", "N", "N", "N", "N", "N", "N", "N", "N", "N", "Al", "Al", "Al", "Al", "Al", "Al", "Al", "Al", "Al", "N", "N", "N", "N", "N", "N", "N", "N", "N", "Al", "Al", "Al", "Al", "Al", "Al", "Al", "Al", "Al", "N", "N", "N", "N", "N", "N", "N", "N", "N", "Al", "Al", "Al", "Al", "Al", "Al", "Al", "Al", "Al", "N", "N", "N", "N", "N", "N", "N", "N", "N", "Al", "Al", "Al", "Al", "Al", "Al", "Al", "Al", "Al", "N", "N", "N", "N", "N", "N", "N", "N", "N", "Y", "Y", "Y", "Y", "Pb", "Pb", "Pb", "Pb", "Pb", "Pb", "Y", "Y", "Pb", "Pb", "Y", "Y", "Pb", "Pb", "Y", "Y", "Pb", "Pb", "Pb", "Pb"], "cartesian_positions_angstrom": [[-0.675, 8.768, -15.149], [1.764, 4.756, -15.489], [1.054, 11.889, -15.367], [3.427, 7.832, -15.405], [0.842, 1.642, -15.163], [-1.481, 5.674, -15.148], [1.79, 9.428, -13.314], [4.232, 5.69, -13.236], [-0.999, 3.324, -13.064], [-3.636, 7.086, -12.853], [3.152, 2.764, -12.788], [1.132, 6.36, -12.615], [-1.449, 8.1, -10.953], [-1.539, 2.708, -10.345], [1.562, 13.43, -10.257], [1.604, 2.683, -10.242], [3.064, 10.769, -10.248], [-0.007, 10.798, -10.233], [3.022, 5.369, -10.232], [1.569, 8.042, -10.19], [0.036, 5.374, -10.201], [4.629, 6.27, -9.781], [-1.559, 6.17, -9.707], [0.03, 3.568, -9.715], [3.126, 8.96, -9.71], [-3.168, 8.995, -9.691], [1.535, 11.672, -9.625], [0.103, 9.037, -9.63], [3.105, 3.612, -9.59], [1.551, 6.281, -9.528], [-1.556, 6.28, -7.812], [-3.097, 8.959, -7.806], [4.656, 6.274, -7.795], [0.007, 3.578, -7.779], [3.106, 8.971, -7.771], [-0.002, 8.973, -7.763], [1.54, 11.654, -7.731], [3.105, 3.591, -7.708], [1.555, 6.28, -7.67], [4.66, 8.063, -7.209], [6.206, 5.39, -7.191], [-1.553, 8.063, -7.192], [-3.105, 5.382, -7.188], [-0.013, 5.368, -7.173], [1.548, 2.682, -7.173], [1.558, 8.086, -7.154], [3.126, 5.387, -7.148], [-0.006, 10.76, -7.145], [-3.102, 5.38, -5.281], [-1.554, 8.066, -5.287], [-0.0, 10.756, -5.257], [-1.553, 2.688, -5.286], [-0.012, 5.374, -5.271], [1.554, 8.079, -5.261], [0.001, 0.006, -5.281], [1.549, 2.683, -5.272], [3.115, 5.383, -5.254], [1.557, 11.659, -4.685], [-3.104, 8.962, -4.682], [3.102, 3.586, -4.678], [3.112, 8.968, -4.682], [-1.556, 6.278, -4.68], [-0.004, 8.963, -4.676], [4.665, 6.282, -4.678], [-0.004, 3.582, -4.684], [1.549, 6.276, -4.686], [1.553, 11.656, -2.781], [-3.106, 8.966, -2.781], [3.106, 3.586, -2.781], [3.106, 8.966, -2.781], [-1.553, 6.276, -2.781], [0.0, 8.966, -2.781], [4.659, 6.276, -2.781], [0.0, 3.586, -2.781], [1.553, 6.276, -2.781], [-3.106, 5.38, -2.193], [-1.553, 8.069, -2.193], [0.0, 10.759, -2.193], [-1.553, 2.69, -2.193], [0.0, 5.38, -2.193], [1.553, 8.069, -2.193], [0.0, 0.0, -2.193], [1.553, 2.69, -2.193], [3.106, 5.38, -2.193], [-3.106, 5.38, -0.294], [-1.553, 8.069, -0.294], [0.0, 10.759, -0.294], [-1.553, 2.69, -0.294], [0.0, 5.38, -0.294], [1.553, 8.069, -0.294], [0.0, 0.0, -0.294], [1.553, 2.69, -0.294], [3.106, 5.38, -0.294], [1.553, 11.656, 0.294], [-3.106, 8.966, 0.294], [3.106, 3.586, 0.294], [3.106, 8.966, 0.294], [-1.553, 6.276, 0.294], [0.0, 8.966, 0.294], [4.659, 6.276, 0.294], [0.0, 3.586, 0.294], [1.553, 6.276, 0.294], [1.553, 11.656, 2.193], [-3.106, 8.966, 2.193], [3.106, 3.586, 2.193], [3.106, 8.966, 2.193], [-1.553, 6.276, 2.193], [0.0, 8.966, 2.193], [4.659, 6.276, 2.193], [0.0, 3.586, 2.193], [1.553, 6.276, 2.193], [-3.106, 5.38, 2.781], [-1.553, 8.069, 2.781], [0.0, 10.759, 2.781], [-1.553, 2.69, 2.781], [0.0, 5.38, 2.781], [1.553, 8.069, 2.781], [0.0, 0.0, 2.781], [1.553, 2.69, 2.781], [3.106, 5.38, 2.781], [-3.107, 5.376, 4.682], [-1.548, 8.07, 4.68], [-0.008, 10.752, 4.685], [-1.555, 2.694, 4.678], [0.003, 5.383, 4.676], [1.553, 8.07, 4.691], [-0.003, -0.005, 4.683], [1.556, 2.694, 4.679], [3.103, 5.381, 4.685], [1.546, 11.643, 5.255], [-3.103, 8.969, 5.25], [3.104, 3.59, 5.278], [3.107, 8.965, 5.278], [-1.549, 6.275, 5.262], [0.001, 8.96, 5.287], [4.656, 6.283, 5.257], [0.001, 3.592, 5.262], [1.548, 6.276, 5.283], [-3.109, 8.963, 7.14], [1.532, 11.627, 7.152], [4.659, 6.293, 7.152], [0.001, 3.598, 7.155], [-1.55, 6.274, 7.157], [3.119, 8.969, 7.188], [1.553, 6.284, 7.191], [3.102, 3.594, 7.188], [0.001, 8.954, 7.205], [1.549, 13.432, 7.661], [-3.099, 5.395, 7.737], [1.533, 2.688, 7.746], [-1.527, 2.703, 7.762], [-1.574, 8.054, 7.753], [1.573, 8.069, 7.788], [3.113, 5.4, 7.756], [-0.024, 10.746, 7.764], [-0.005, 5.378, 7.798], [1.535, 13.382, 9.52], [3.079, 10.798, 9.628], [1.538, 2.655, 9.634], [-1.516, 2.69, 9.67], [-1.637, 8.057, 9.646], [1.634, 8.089, 9.703], [3.179, 5.441, 9.655], [0.009, 5.403, 9.704], [-0.063, 10.73, 9.705], [1.507, 11.633, 10.169], [4.764, 6.286, 10.216], [-0.027, 8.898, 10.222], [3.196, 9.036, 10.236], [-3.19, 8.943, 10.231], [3.04, 3.627, 10.23], [1.56, 6.263, 10.348], [-1.541, 6.275, 10.408], [0.026, 3.599, 10.471], [-0.163, 7.77, 12.149], [1.864, 4.374, 12.036], [0.038, 1.102, 12.104], [-1.942, 4.546, 12.165], [1.054, 11.335, 12.63], [3.05, 7.117, 13.111], [-1.573, 10.122, 14.083], [-2.88, 7.021, 14.506], [-0.707, 2.872, 14.741], [0.556, 5.955, 14.646], [1.855, 9.265, 15.022], [4.247, 4.988, 15.099], [1.286, 11.462, 17.107], [3.445, 7.398, 17.059], [0.875, 1.109, 17.069], [-1.511, 5.152, 17.097], [-0.622, 8.348, 16.745], [1.813, 4.165, 17.026], [1.933, 9.23, 19.357], [4.296, 5.204, 19.236], [-2.919, 7.025, 19.348], [-0.674, 2.965, 19.315], [-1.409, 10.217, 19.27], [0.795, 6.284, 19.152]]}}], "notes_on_the_results": {"notes": ["the search could add or remove atoms at the chemical potentials given, as if from a reservoir, and the interface energy includes what that gained; had the two crystals been their only source, with pure elements left over, the same cells would give 1.79 J/m², or less if those elements reacted in turn"]}, "run_times": ["structure search with the learned potential PET-MAD (198 atoms): 840 s on 16 vCPUs (AMD EPYC).", "r²SCAN relaxation in our DFT code (198 atoms): 220 s on 16 vCPUs (Intel Xeon).", "r²SCAN single point in our DFT code (198 atoms): 1,074 s on 16 vCPUs (Intel Xeon)."]}